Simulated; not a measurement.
{"formula": "Cs2TiNb6O18", "space_group": "P-3m1", "property": "relaxed structure and formation energy", "method": {"name": "r²SCAN", "program": "dft", "known_error": "On oxides and halides in our tests, it missed measured formation enthalpies by 0.07 eV per atom and volumes by 1% on average. Its competing phases and elements may have used any of our builds. Put on one zero, their energies agreed within 0.13 meV per atom in nine of ten, but about one magnetic run in fifty ended in another state."}, "notes": ["A learned potential took the relaxation's first steps, and DFT finished it. No distortion of lower symmetry was looked for, except any that an order of spins or orbitals brings, so the crystal may be unstable against one.", "The hull is built from a list of measured and predicted phases of these elements, in the same method. Most of those were relaxed by a learned potential and then loosely by DFT, which in a few left the potential's cell as it was.", "In our tests the cohesive energies of 22 transition metals missed by 0.4 eV per atom on average, and a compound carries its elements' errors in proportion.", "A label such as O1 counts that element's sites, in the structure's order.", "The formation energy is relative to bcc Cs, ω-Ti (lower in r²SCAN than its usual form), bcc Nb and O₂ molecules.", "Our list of phases has no other structure of this formula, so none was compared.", "In a wide-gap oxide of Ti, V, Nb, Ta, Mo or W, the gap in r²SCAN is typically 0 to 15% below the measured edge of absorption, by our tests."], "values": {"formation_energy_eV_per_atom": -2.929, "energy_above_hull_meV_per_atom": 0, "cohesive_energy_eV_per_atom": 6.48, "band_gap_eV": 3.03, "gap_is_direct": false, "least_direct_gap_eV": 3.1, "density_g_per_cm3": 4.73, "volume_Å3_per_atom": 15.07, "magnetic_order": "none", "dimensions_of_bonding": 3, "is_polar": false, "nearest_neighbours_Å": {"Nb–O": 1.84, "Ti–O": 1.95, "Cs–O": 3.3}, "neighbours": {"Cs": "15 O (6 at 3.30, 3 at 3.57 and 6 at 3.84 Å) [3 more O at 4.15 Å]", "Ti": "6 O at 1.95 Å [TiO₆ octahedron]", "Nb": "6 O at 1.84 to 2.10 Å [NbO₆ octahedron, uneven bonds, angles 74 to 101°]", "O1": "1 Nb at 1.84 Å, 1 Ti at 1.95 Å (Nb–O–Ti 145°) and 3 Cs (1 at 3.57 and 2 at 3.84 Å)", "O2": "3 Nb (1 at 2.08 and 2 at 2.10 Å) and 1 Cs at 3.30 Å", "O3": "2 Nb at 1.93 Å (153° apart) and 1 Cs at 3.30 Å"}, "shortest_distances_of_other_pairs_Å": {"Nb–Nb": 3.3, "Ti–Nb": 3.62}, "lowest_mixture_of_other_formulas": [{"formula": "Cs2Nb4O11", "space_group": "Pnna", "share_of_atoms": 0.63, "formation_energy_eV_per_atom": -2.846, "structure_is_from": "the Materials Project"}, {"formula": "Nb2O5", "space_group": "C2/c", "share_of_atoms": 0.259, "formation_energy_eV_per_atom": -2.889, "structure_is_from": "the Materials Project"}, {"formula": "TiO2", "space_group": "I4_1/amd", "share_of_atoms": 0.111, "formation_energy_eV_per_atom": -3.326, "structure_is_from": "the Materials Project"}], "energy_above_that_mixture_meV_per_atom": -18}, "measured": ["Measured: density 4.78 g/cm³ (powder)."], "structure": {"cell": {"a": 7.583, "c": 8.168}, "sites": [["Cs", "2d", "1/3", "2/3", 0.1358], ["Ti", "1a", 0, 0, 0], ["Nb", "6i", 0.1684, 0.8316, 0.6496], ["O", "6i", 0.1211, 0.8789, 0.8623], ["O", "6i", 0.1429, 0.8571, 0.3984], ["O", "6i", 0.4485, 0.5515, 0.6631]], "relaxed_in": "r²SCAN", "before_relaxation": {"source": "a guess, made by putting other elements into another crystal's structure, and relaxing or resizing it with learned potentials", "space_group": "P-3m1", "cell": {"a": 7.578, "c": 8.186}, "sites": [["Cs", "2d", "1/3", "2/3", 0.1474], ["Ti", "1a", 0, 0, 0], ["Nb", "6i", 0.168, 0.832, 0.6504], ["O", "6i", 0.1215, 0.8785, 0.8629], ["O", "6i", 0.1423, 0.8577, 0.398], ["O", "6i", 0.4491, 0.5509, 0.6622]]}}, "notes_on_the_results": {"notes": ["Through its 6 O, Ti shares corners with 6 Nb. Through its 6 O, Nb shares edges with 2 Nb, and corners with 1 Ti and 4 Nb (Nb–O–Nb 131 to 153°). That count leaves out Cs.", "The TiO₂ in the mixture lies 14 meV per atom below its usual form, which is in space group P4_2/mnm (COD 9001681).", "The relaxed crystal is itself among the listed phases, one built by analogy with a form of Tl₂TiNb₆O₁₈.", "No moments survive from a start with parallel spins.", "The band gap is indirect, from K to M. At their nearest, the two edges' k-points lie 0.28 Å⁻¹ apart. The least direct gap lies at a point near k = (0.26, 0.26, 0). Here k is in the reciprocal axes of the conventional cell."]}, "run_times": {"relaxation_and_ground_state": ["The learned potential PET-MAD, first guess at the structure, which DFT may not use (27 atoms): 16 s on 4 vCPUs (AMD EPYC).", "r²SCAN single point (27 atoms, 3×3×3 k-mesh, spin-polarised): 34 s on 4 vCPUs (Intel Xeon).", "r²SCAN single point (27 atoms, 5×5×5 k-mesh): 36 s on 16 vCPUs (Intel Xeon).", "r²SCAN relaxation (27 atoms, 3×3×3 k-mesh, 8 steps): 19 s on 16 vCPUs (Intel Xeon).", "r²SCAN single point with band energies, 2 runs (27 atoms, 3×3×3 k-mesh): 10 s (bands at 26 k-points) and 12 s (bands at 37 k-points) on 16 vCPUs (Intel Xeon).", "r²SCAN single point with band energies, 2 runs (27 atoms, 3×3×3 k-mesh, bands at 15 k-points): 25 to 34 s each on 4 vCPUs (Intel Xeon).", "Together these used 28 vCPU-minutes."]}}